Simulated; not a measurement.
{"material": "ScCo on GaN(000-1)", "family": "contacts to nitride semiconductors", "design": {"semiconductor": "GaN", "face": "(000-1)", "contact": "ScCo"}, "name": "ScCo on GaN(000-1)", "semiconductor": "GaN", "semiconductor_face": "(000-1)", "contact": "ScCo", "contact_structure": "relaxed from COD 1523971", "contact_space_group": "Pm-3m", "spin": "none, so any magnetic order is left out", "terminating_element": null, "segregated_element": null, "method": "Periodic cells of alternating semiconductor and contact, each with two interfaces and its own orientation of the contact, which takes the strain. The learned potential PET-MAD chose each cell's endings and arrangement. Our DFT code then relaxed all but the semiconductor's middle in r²SCAN (PAW, 480 eV). A barrier joins r²SCAN's Fermi level to the bulk's HSE06 band edges through the electrostatic potential in that middle, with spin–orbit coupling in the valence edge. It is the named face's, and the interface energy is the mean of that face's and the opposite one's. The interface energy is against the bulk semiconductor and the strained contact, whose strain energy is the learned potential's, at the chemical potentials given, which are in the middle of any range that is left free, and against the pure element for any added atoms. That with no reservoir has each cell at the potentials that favour it least, of those that the two crystals allow. A relaxation has settled once its forces are under 0.12 eV/Å and the next step promises under 0.03 eV, or once they are under 0.35 eV/Å and two steps have gained under 0.03 eV.", "check_against_measurements": {"summary": "This method failed its comparison with measurements on such contacts. Against published electron barriers of 13 contacts on GaN and AlN, it was 1.16 eV off (root mean square), though studies of n-type and p-type layers differ by more than that among themselves. Within one study, the difference between two contacts was 1.00 eV off, which is worse than the 0.42 eV of predicting none. AlGaN₂, BN, most compounds and interface energies are unchecked. That comparison came before the search was made to favour stoichiometric faces, and a rerun of most of its cases was still worse than predicting none. The calculated gaps of GaN and AlN are 3.15 and 5.61 eV, against a measured 3.43 (Liu et al., MRS Proceedings) and 6.02 (Physical Review B 82, 075208, 2010). So these values are this method's, and aren't known to be a real contact's.", "properties": {}}, "notes": ["on this polar face the barrier is rough, as the potential's slope in the semiconductor's middle is followed in a straight line to the face", "every interface is clean and at 0 K; the search lets the outer 3 to 4 Å of each crystal mix, which for a reactive metal can take up most or all of the contact, as that may be only 11 Å thick", "the search is short and can miss the lowest arrangement, and the barriers have no image lowering or band bending", "the k-mesh is shifted to leave out the zone's centre, so states at a band's very edge aren't sampled; a negative barrier means that the Fermi level lies in the band, and its size is rough", "VASP supplied the band edges' small steps from the k-mesh to the true extrema, and the spin–orbit shift", "in choosing the cells, any more or less N than a stoichiometric face has was priced at whichever end of the semiconductor's range of chemical potentials favours it least", "the search could add or remove outer atoms, so the element that meets the contact needn't be the one that usually ends this face"], "caution": "Some of these results are doubtful; see the notes after them.", "electron_barrier_eV": 0.34, "hole_barrier_eV": 2.81, "hse06_band_gap_eV": 3.15, "interface_energy_J_per_m2": 0.76, "interface_energy_with_no_reservoir_J_per_m2": 1.6, "values_are": "means over the cells", "cells_without_a_result": 0, "barrier_standard_error_eV": 0.27, "barrier_standard_error_is": "from the 0.27 eV by which such a contact's cells usually scatter", "chemical_potentials_against_the_elements_eV": {"Ga": -0.65, "N": -0.65, "Sc": -0.32, "Co": -0.32}, "cells": [{"contact_face": "(111)", "contact_strains_percent": [-5.0, -5.0], "area_angstrom2": 61.6, "formula": "Co23Ga55N62Sc29", "electron_barrier_eV": 0.34, "hole_barrier_eV": 2.81, "interface_energy_J_per_m2": 0.76, "rough_electron_barrier_at_the_opposite_face_eV": 0.53, "depth_of_the_deepest_atom_whose_bonding_differs_from_the_bulks_angstrom": 5.4, "k_mesh": [4, 4, 1], "largest_force_eV_per_angstrom": 0.051, "relaxation_settled": true, "thickest_mixed_layer_angstrom": 3.1, "contact_atoms": 52, "contact_atoms_over_3.6_angstrom_from_the_semiconductors": 21, "structure_from_the_learned_potential": {"lattice_angstrom": [[6.377, 5.523, 0.0], [-7.971, 2.761, 0.0], [5.131, 0.659, 34.311]], "species": ["Co", "Co", "Co", "Co", "Sc", "Sc", "Sc", "Sc", "Co", "Co", "Co", "Sc", "N", "N", "Sc", "Sc", "Sc", "N", "N", "N", "Sc", "Ga", "Ga", "N", "N", "Ga", "Ga", "N", "N", "N", "N", "N", "Ga", "Ga", "Ga", "Ga", "Ga", "Ga", "Ga", "Ga", "Ga", "Ga", "N", "N", "N", "N", "N", "N", "N", "Ga", "Ga", "Ga", "Ga", "Ga", "Ga", "Ga", "N", "N", "N", "N", "N", "N", "N", "Ga", "Ga", "Ga", "Ga", "Ga", "Ga", "Ga", "N", "N", "N", "N", "N", "N", "N", "Ga", "Ga", "Ga", "Ga", "Ga", "Ga", "Ga", "N", "N", "N", "N", "N", "N", "N", "Ga", "Ga", "Ga", "Ga", "Ga", "Ga", "Ga", "N", "N", "N", "N", "N", "N", "N", "Ga", "Ga", "Ga", "Ga", "Ga", "Ga", "Ga", "N", "N", "N", "N", "N", "N", "N", "Ga", "Ga", "Ga", "Ga", "Ga", "Ga", "Sc", "N", "N", "N", "N", "N", "N", "N", "Sc", "Sc", "Sc", "Co", "Co", "Co", "Co", "N", "Sc", "Sc", "Sc", "Sc", "Co", "Co", "Co", "Co", "Sc", "Sc", "Sc", "Sc", "Co", "Co", "Co", "Co", "Sc", "Sc", "Sc", "Sc", "Co", "Co", "Co", "Co", "Sc", "Sc", "Sc", "Sc"], "cartesian_positions_angstrom": [[3.606, 3.261, -13.877], [-3.692, 1.971, -13.792], [0.396, 0.603, -13.754], [-0.397, 4.658, -13.838], [-1.976, 6.53, -13.071], [-1.292, 2.394, -12.844], [2.065, 5.138, -12.802], [-5.284, 3.887, -12.477], [-2.918, 4.214, -12.302], [0.306, 7.018, -12.064], [1.161, 2.936, -11.959], [-0.549, 4.702, -11.009], [1.288, 5.797, -10.923], [-1.322, 6.728, -10.98], [-0.252, 0.417, -10.779], [-3.622, 1.793, -10.798], [-3.68, 6.133, -10.777], [2.305, 2.583, -10.536], [-2.068, 3.229, -10.891], [4.094, 5.611, -10.23], [2.119, 4.723, -9.376], [-5.978, 4.137, -8.944], [-1.218, 6.644, -8.794], [0.278, 0.32, -8.68], [-4.487, 2.859, -9.129], [-2.732, 3.697, -8.971], [-1.595, 0.85, -8.319], [-2.863, 5.608, -8.925], [0.163, 5.778, -7.685], [1.879, 2.835, -7.618], [-1.584, 2.734, -7.653], [3.306, 5.464, -7.501], [1.637, 7.165, -7.65], [0.023, 3.636, -8.311], [3.851, 3.388, -7.53], [-4.739, 2.715, -5.533], [-3.23, 5.524, -5.476], [-1.621, 2.793, -5.645], [0.021, 5.55, -5.633], [0.019, 0.008, -5.24], [1.611, 2.771, -5.619], [3.178, 5.506, -5.523], [-6.35, 3.693, -4.92], [3.13, 3.698, -4.81], [-3.172, 3.674, -4.871], [-1.574, 6.44, -4.909], [-1.586, 0.942, -4.938], [-0.013, 3.69, -5.003], [1.592, 6.388, -4.833], [-6.377, 3.682, -2.917], [3.188, 3.682, -2.917], [-3.188, 3.682, -2.917], [-1.594, 6.443, -2.917], [-1.594, 0.92, -2.917], [0.0, 3.682, -2.917], [1.594, 6.443, -2.917], [-4.783, 2.761, -2.277], [-3.188, 5.522, -2.277], [-1.594, 2.761, -2.277], [0.0, 5.522, -2.277], [0.0, 0.0, -2.277], [1.594, 2.761, -2.277], [3.188, 5.522, -2.277], [-4.783, 2.761, -0.32], [-3.188, 5.522, -0.32], [-1.594, 2.761, -0.32], [0.0, 5.522, -0.32], [0.0, 0.0, -0.32], [1.594, 2.761, -0.32], [3.188, 5.522, -0.32], [-6.377, 3.682, 0.32], [3.188, 3.682, 0.32], [-3.188, 3.682, 0.32], [-1.594, 6.443, 0.32], [-1.594, 0.92, 0.32], [0.0, 3.682, 0.32], [1.594, 6.443, 0.32], [-6.377, 3.682, 2.277], [3.188, 3.682, 2.277], [-3.188, 3.682, 2.277], [-1.594, 6.443, 2.277], [-1.594, 0.92, 2.277], [0.0, 3.682, 2.277], [1.594, 6.443, 2.277], [-4.783, 2.761, 2.917], [-3.188, 5.522, 2.917], [-1.594, 2.761, 2.917], [0.0, 5.522, 2.917], [0.0, 0.0, 2.917], [1.594, 2.761, 2.917], [3.188, 5.522, 2.917], [-4.783, 2.767, 4.862], [-3.192, 5.526, 4.862], [-1.591, 2.766, 4.864], [0.004, 5.52, 4.855], [0.006, 0.006, 4.859], [1.595, 2.766, 4.859], [3.185, 5.523, 4.859], [-6.376, 3.69, 5.518], [3.185, 3.685, 5.518], [-3.188, 3.684, 5.516], [-1.588, 6.442, 5.501], [-1.597, 0.917, 5.504], [0.004, 3.687, 5.524], [1.589, 6.446, 5.519], [-1.582, 6.442, 7.423], [-1.604, 0.909, 7.431], [1.579, 6.459, 7.451], [-3.182, 3.682, 7.452], [3.148, 3.678, 7.456], [-6.364, 3.727, 7.456], [0.035, 3.666, 7.463], [-1.575, 2.749, 8.075], [-1.585, 8.277, 8.07], [-3.184, 5.552, 8.07], [3.166, 5.527, 8.108], [-4.79, 2.768, 8.107], [-0.006, 5.524, 8.15], [1.595, 2.768, 8.194], [-7.941, 2.794, 9.961], [-1.592, 2.685, 9.99], [-3.202, 5.542, 9.97], [3.124, 5.562, 10.027], [-4.734, 2.798, 10.041], [-0.018, 5.471, 10.068], [1.583, 2.777, 10.413], [-3.154, 3.706, 10.559], [-1.594, 0.887, 10.683], [1.62, 6.482, 10.823], [-6.383, 3.478, 10.854], [-1.611, 6.462, 10.878], [3.363, 3.776, 10.889], [-0.222, 3.765, 10.94], [4.79, 4.831, 12.083], [0.129, 7.207, 12.191], [-2.058, 4.22, 12.248], [-3.81, 1.581, 12.631], [1.313, 1.368, 12.71], [0.42, 3.632, 12.844], [3.032, 3.154, 12.852], [-2.784, 2.789, 13.628], [-0.9, 1.878, 13.838], [2.196, 5.059, 13.9], [-4.74, 3.645, 13.985], [-1.707, 6.274, 14.356], [1.52, 2.626, 14.84], [0.681, 6.811, 14.937], [4.671, 5.277, 14.983], [-2.395, 4.042, 15.091], [-0.026, 4.344, 15.775], [-4.161, 5.867, 15.872], [-3.224, 1.7, 15.716], [-7.198, 3.13, 15.784], [2.317, 4.932, 16.746], [-1.669, 6.254, 16.803], [-0.876, 2.116, 16.732], [-4.825, 3.525, 16.766], [-2.447, 3.982, 17.73], [1.499, 2.583, 17.711], [0.729, 6.746, 17.647], [4.737, 5.372, 17.716], [-0.081, 4.448, 18.585], [-4.056, 5.81, 18.676], [-3.241, 1.679, 18.554], [-7.231, 3.039, 18.638], [-4.863, 3.527, 19.552], [-0.817, 2.198, 19.603], [-1.621, 6.257, 19.61], [2.253, 4.871, 19.488]]}, "structure_relaxed_in_r2scan": {"lattice_angstrom": [[6.377, 5.523, 0.0], [-7.971, 2.761, 0.0], [5.107, 0.654, 34.252]], "species": ["Co", "Co", "Co", "Co", "Sc", "Sc", "Sc", "Sc", "Co", "Co", "Co", "Sc", "N", "N", "Sc", "Sc", "Sc", "N", "N", "N", "Sc", "Ga", "Ga", "N", "N", "Ga", "Ga", "N", "N", "N", "N", "N", "Ga", "Ga", "Ga", "Ga", "Ga", "Ga", "Ga", "Ga", "Ga", "Ga", "N", "N", "N", "N", "N", "N", "N", "Ga", "Ga", "Ga", "Ga", "Ga", "Ga", "Ga", "N", "N", "N", "N", "N", "N", "N", "Ga", "Ga", "Ga", "Ga", "Ga", "Ga", "Ga", "N", "N", "N", "N", "N", "N", "N", "Ga", "Ga", "Ga", "Ga", "Ga", "Ga", "Ga", "N", "N", "N", "N", "N", "N", "N", "Ga", "Ga", "Ga", "Ga", "Ga", "Ga", "Ga", "N", "N", "N", "N", "N", "N", "N", "Ga", "Ga", "Ga", "Ga", "Ga", "Ga", "Ga", "N", "N", "N", "N", "N", "N", "N", "Ga", "Ga", "Ga", "Ga", "Ga", "Ga", "Sc", "N", "N", "N", "N", "N", "N", "N", "Sc", "Sc", "Sc", "Co", "Co", "Co", "Co", "N", "Sc", "Sc", "Sc", "Sc", "Co", "Co", "Co", "Co", "Sc", "Sc", "Sc", "Sc", "Co", "Co", "Co", "Co", "Sc", "Sc", "Sc", "Sc", "Co", "Co", "Co", "Co", "Sc", "Sc", "Sc", "Sc"], "cartesian_positions_angstrom": [[3.615, 3.276, -13.827], [-3.687, 1.995, -13.768], [0.408, 0.621, -13.724], [-0.383, 4.673, -13.836], [-1.969, 6.542, -13.032], [-1.278, 2.421, -12.823], [2.066, 5.163, -12.8], [-5.288, 3.891, -12.485], [-2.905, 4.195, -12.233], [0.296, 7.032, -12.024], [1.206, 2.973, -11.916], [-0.542, 4.697, -10.985], [1.286, 5.782, -10.889], [-1.332, 6.717, -10.933], [-0.264, 0.429, -10.747], [-3.627, 1.776, -10.787], [-3.727, 6.173, -10.765], [2.295, 2.538, -10.501], [-2.048, 3.195, -10.838], [4.088, 5.615, -10.156], [2.093, 4.748, -9.308], [-5.996, 4.124, -8.91], [-1.23, 6.632, -8.81], [0.276, 0.303, -8.621], [-4.497, 2.842, -9.118], [-2.753, 3.69, -8.953], [-1.614, 0.827, -8.314], [-2.899, 5.601, -8.928], [0.159, 5.803, -7.651], [1.881, 2.838, -7.596], [-1.585, 2.716, -7.632], [3.32, 5.418, -7.457], [1.579, 7.196, -7.64], [-0.007, 3.601, -8.349], [3.845, 3.392, -7.534], [-4.739, 2.726, -5.529], [-3.223, 5.521, -5.484], [-1.618, 2.79, -5.645], [0.022, 5.556, -5.638], [0.019, 0.01, -5.27], [1.614, 2.776, -5.622], [3.179, 5.501, -5.512], [-6.357, 3.7, -4.903], [3.134, 3.695, -4.792], [-3.168, 3.675, -4.855], [-1.573, 6.445, -4.891], [-1.586, 0.943, -4.915], [-0.01, 3.693, -4.983], [1.593, 6.394, -4.817], [-6.377, 3.682, -2.917], [3.188, 3.682, -2.917], [-3.188, 3.682, -2.917], [-1.594, 6.443, -2.917], [-1.594, 0.92, -2.917], [0.0, 3.682, -2.917], [1.594, 6.443, -2.917], [-4.783, 2.761, -2.277], [-3.188, 5.522, -2.277], [-1.594, 2.761, -2.277], [0.0, 5.522, -2.277], [0.0, 0.0, -2.277], [1.594, 2.761, -2.277], [3.188, 5.522, -2.277], [-4.783, 2.761, -0.32], [-3.188, 5.522, -0.32], [-1.594, 2.761, -0.32], [0.0, 5.522, -0.32], [0.0, 0.0, -0.32], [1.594, 2.761, -0.32], [3.188, 5.522, -0.32], [-6.377, 3.682, 0.32], [3.188, 3.682, 0.32], [-3.188, 3.682, 0.32], [-1.594, 6.443, 0.32], [-1.594, 0.92, 0.32], [0.0, 3.682, 0.32], [1.594, 6.443, 0.32], [-6.377, 3.682, 2.277], [3.188, 3.682, 2.277], [-3.188, 3.682, 2.277], [-1.594, 6.443, 2.277], [-1.594, 0.92, 2.277], [0.0, 3.682, 2.277], [1.594, 6.443, 2.277], [-4.783, 2.761, 2.917], [-3.188, 5.522, 2.917], [-1.594, 2.761, 2.917], [0.0, 5.522, 2.917], [0.0, 0.0, 2.917], [1.594, 2.761, 2.917], [3.188, 5.522, 2.917], [-4.784, 2.764, 4.872], [-3.191, 5.521, 4.871], [-1.59, 2.763, 4.874], [0.004, 5.516, 4.863], [0.007, 0.001, 4.868], [1.595, 2.761, 4.868], [3.186, 5.518, 4.869], [-6.376, 3.687, 5.513], [3.186, 3.68, 5.51], [-3.187, 3.681, 5.51], [-1.586, 6.439, 5.495], [-1.595, 0.914, 5.498], [0.006, 3.684, 5.517], [1.591, 6.443, 5.509], [-1.58, 6.438, 7.434], [-1.598, 0.904, 7.443], [1.581, 6.453, 7.458], [-3.181, 3.679, 7.466], [3.15, 3.668, 7.469], [-6.366, 3.72, 7.475], [0.04, 3.662, 7.479], [-1.574, 2.747, 8.059], [-1.583, 8.271, 8.064], [-3.182, 5.546, 8.06], [3.17, 5.519, 8.085], [-4.787, 2.763, 8.097], [-0.002, 5.52, 8.136], [1.597, 2.761, 8.187], [-7.951, 2.774, 9.983], [-1.598, 2.694, 9.992], [-3.193, 5.545, 9.982], [3.134, 5.551, 10.02], [-4.739, 2.792, 10.055], [-0.01, 5.476, 10.077], [1.577, 2.765, 10.491], [-3.158, 3.703, 10.548], [-1.596, 0.89, 10.644], [1.633, 6.472, 10.798], [-6.388, 3.456, 10.846], [-1.61, 6.457, 10.862], [3.376, 3.779, 10.863], [-0.237, 3.769, 10.909], [4.744, 4.876, 12.125], [0.142, 7.201, 12.208], [-2.044, 4.267, 12.248], [-3.783, 1.572, 12.64], [1.284, 1.343, 12.743], [0.43, 3.636, 12.824], [3.024, 3.148, 12.837], [-2.808, 2.826, 13.592], [-0.917, 1.929, 13.876], [2.186, 5.033, 13.932], [-4.753, 3.645, 14.006], [-1.73, 6.306, 14.371], [1.516, 2.638, 14.875], [0.68, 6.82, 14.948], [4.632, 5.301, 14.995], [-2.409, 4.027, 15.073], [-0.047, 4.372, 15.782], [-4.148, 5.856, 15.874], [-3.254, 1.7, 15.743], [-7.222, 3.134, 15.781], [2.306, 4.932, 16.749], [-1.668, 6.266, 16.827], [-0.89, 2.129, 16.749], [-4.848, 3.535, 16.784], [-2.466, 3.982, 17.726], [1.492, 2.593, 17.702], [0.717, 6.762, 17.658], [4.72, 5.377, 17.712], [-0.091, 4.456, 18.584], [-4.064, 5.824, 18.653], [-3.266, 1.682, 18.552], [-7.246, 3.056, 18.626], [-4.874, 3.546, 19.573], [-0.843, 2.192, 19.582], [-1.641, 6.271, 19.586], [2.248, 4.878, 19.487]]}}], "notes_on_the_results": {"notes": ["in cell 1 one or more of the contact's atoms have at least four N neighbours, as in their nitride, which the mixed layer's thickness can miss; the barrier is that of this reacted interface", "in cell 1 the two interfaces together hold much more N than the semiconductor's formula gives, as the search could add and remove atoms; a real contact with less N to draw on could have another barrier", "in its cell the two crystals have mixed, so the interface isn't abrupt: the barrier there is that of the mixed layer found, and not of the contact's own crystal and face, and the interface energy includes the heat of that reaction, as far as this thin cell and short search let it go", "the search could add or remove atoms at the chemical potentials given, as if from a reservoir, and the interface energy includes what that gained; had the two crystals been their only source, with pure elements left over, the same cells would give 1.60 J/m², or less if those elements reacted in turn"]}, "run_times": ["structure search with the learned potential PET-MAD (169 atoms): 525 s on 16 vCPUs (Intel Xeon).", "r²SCAN relaxation in our DFT code (169 atoms): 249 s on 16 vCPUs (AMD EPYC).", "r²SCAN single point in our DFT code (169 atoms): 1,461 s on 16 vCPUs (AMD EPYC)."]}